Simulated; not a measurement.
{"formula": "Au2ZnGa2", "space_group": "P6_3/mmc", "property": "plasma frequency and Fermi velocity", "method": {"name": "r²SCAN", "program": "The DFT code and BoltzTraP2 26.3.1", "known_error": "In our tests on 28 metals, its plasma frequencies missed the measured ones by 13% in the median and were mostly too high, most of all in the magnets Fe and FeSn, at 1.7 and 2.6 times the measured."}, "notes": ["BoltzTraP2 interpolated the bands from 1536 irreducible k-points. The sums over the Fermi surface are at 300 K, without spin–orbit coupling. The plasma frequency is Drude's, unscreened. All electrons are taken to have one mean free path λ, which isn't calculated. Correlations that make electrons heavier are left out."], "values": {"plasma_frequency_eV": 6.64, "rms_fermi_velocity_1e5_m_per_s": 9.84, "resistivity_times_mean_free_path_1e-16_ohm_m2": 11.6, "lowest_plasma_frequency_eV": 5.64, "highest_plasma_frequency_eV": 7.08, "resistivity_times_mean_free_path_along_best_axis_1e-16_ohm_m2": 10.6, "resistivity_times_mean_free_path_along_worst_axis_1e-16_ohm_m2": 14.4}, "structure": {"cell": {"a": 4.035, "c": 13.169}, "sites": [["Au", "4f", "1/3", "2/3", 0.1445], ["Zn", "2b", 0, 0, 0.25], ["Ga", "4f", "1/3", "2/3", 0.5601]], "relaxed_in": "r²SCAN", "starting_structure": "a calculated one, made by putting other elements into a structure from the Materials Project or the Crystallography Open Database and relaxing it with the learned potential PET-OMat"}, "ground_state": {"method": "r²SCAN", "program": "dft", "energy_above_hull_meV_per_atom": 37, "magnetic_order": "none"}, "notes_on_the_results": {"notes": ["The plasma frequency is 7.08 eV in the ab plane and 5.64 along c, with a root mean square of 6.64. On their own k-mesh, these sums have 0.32 states per eV and atom at the Fermi level.", "The resistivity times λ is 10.6 × 10⁻¹⁶ Ω m² in the ab plane and 14.4 along c, with a harmonic mean of 11.6."]}, "run_times": {"this_property": ["r²SCAN single point with band energies, 2 runs (10 atoms, 300 k-points): 17 s (bands at 57 k-points) and 26 s (bands at 90 k-points) on 4 vCPUs.", "r²SCAN single point with band energies, 8 runs (10 atoms, 300 k-points): from 14 s (bands at 224 k-points) to 25 s (bands at 768 k-points) on 16 vCPUs (AMD EPYC), summing to 2.6 min.", "BoltzTraP2, band interpolation and Boltzmann transport, 5 runs (10 atoms, 8 bands): from 10 s (57 irreducible k-points) to 32 s (1,536 irreducible k-points) on 4 vCPUs (AMD EPYC), summing to 91 s.", "Together these used 51 vCPU-minutes."]}}